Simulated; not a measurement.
{"formula": "BaSrCa2Pd", "space_group": "P4/mmm", "property": "electric field gradients and quadrupole couplings", "method": {"name": "r²SCAN", "program": "our DFT code", "known_error": "In our tests on 74 crystals, 83 quadrupole couplings of various elements lay typically 10% from the measured ones, and within 25% four times in five, though small ones can be far off."}, "notes": ["The gradients are for atoms at rest. Vzz is the tensor's principal value of largest size. A coupling is the size of eQVzz/h, for the isotope's tabulated quadrupole moment Q (Stone, IAEA, INDC(NDS)-0833, 2021).", "The gradient at Pd is what is left of large parts that cancel. In our repeats of gradients over 0.3 × 10²¹ V/m² that passed our other checks, our DFT code's and VASP's sizes differed by over a quarter at 3 of 36 sites of Pd and 12 of 55 of Pt."], "caution": "Some of these results are doubtful; see the notes after them.", "structure": {"cell": {"a": 5.852, "c": 6.188}, "sites": [["Ba", "1a", 0, 0, 0], ["Sr", "1c", 0.5, 0.5, 0], ["Ca", "2e", 0, 0.5, 0.5], ["Pd", "1b", 0, 0, 0.5]], "relaxed_in": "r²SCAN", "starting_structure": "a calculated one from the Alexandria database"}, "values": {"sites": {"Ba": {"Vzz_1e21_V_per_m2": -7.97, "asymmetry": 0.0, "Vzz_axis": "along c (towards a neighbouring Pd)", "isotope": "137Ba", "quadrupole_coupling_size_MHz": 45.5, "highest_NQR_line_MHz": 22.7}, "Sr": {"Vzz_1e21_V_per_m2": -0.95, "asymmetry": 0.0, "isotope": "87Sr", "quadrupole_coupling_size_MHz": 7.01, "highest_NQR_line_MHz": 1.17}, "Ca": {"Vzz_1e21_V_per_m2": -3.86, "asymmetry": 0.0, "isotope": "43Ca", "quadrupole_coupling_size_MHz": 3.81, "highest_NQR_line_MHz": 0.816}, "Pd": {"Vzz_1e21_V_per_m2": 3.44, "asymmetry": 0.0, "isotope": "105Pd", "quadrupole_coupling_size_MHz": 55.0, "highest_NQR_line_MHz": 16.5}}}, "ground_state": {"method": "r²SCAN", "program": "our DFT code", "energy_above_hull_meV_per_atom": 58, "magnetic_order": "none"}, "notes_on_the_results": {"notes": ["At Sr, Ca and Pd, a coarser mesh of k-points may change the gradient by up to a quarter, or by 0.04 × 10²¹ V/m² where it is small."]}, "run_times": {"this_property": ["Our DFT code, r²SCAN single point with electric field gradients, 2 runs (5 atoms): 27 s (864 k-points) and 42 s (1,764 k-points) on 4 vCPUs (Intel Xeon)."]}}